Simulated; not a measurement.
{"formula": "YNbON2", "space_group": "Pmc2_1", "property": "refractive index and optical absorption", "method": {"name": "r²SCAN by independent particles, moved to HSE06's gap, without excitons, local fields, phonons or spin–orbit coupling", "program": "dft", "known_error": "In our tests on 54 crystals with direct gaps over 1.2 eV, it missed the refractive index measured below the gap by 3% on average, while Abbe numbers were about a quarter too high, and absorption near the edge was often only half the measured."}, "notes": ["The onsets share the error of HSE06's gap. In our tests on 25 oxides of early transition metals to which it gave 2 to 4 eV, HSE06 missed the measured gap, mostly an edge of absorption, by 0.4 eV on average, and was usually too wide.", "Coordinates of k are in the reciprocal axes of the conventional cell.", "The remaining notes are on the crystal's structure and ground state.", "The gap in r²SCAN is typically 20 to 30% too narrow, by our tests."], "values": {"refractive_index_at_long_wavelengths": 2.61, "electronic_permittivity": 6.82, "refractive_index_at_589_nm": 2.76, "refractive_index_at_589_nm_by_polarisation": {"along a": 2.87, "along b": 2.71, "along c": 2.69}, "birefringence_at_long_wavelengths": 0.15, "birefringence_at_589_nm": 0.183, "abbe_number": 14, "onset_of_direct_absorption_at_1_per_μm_eV": 3.3, "onset_above_band_gap_eV": 0.09, "onset_of_direct_absorption_at_10_per_μm_eV": 3.8, "direct_absorption_at_589_nm_per_μm": 0, "efficiency_of_an_ideal_solar_cell_0.5_μm_thick_by_direct_absorption_percent": 2.1}, "structure": {"cell": {"a": 3.638, "b": 6.181, "c": 5.799}, "sites": [["Y", "2a", 0, 0.1532, 0], ["Nb", "2b", 0.5, 0.3225, 0.4561], ["O", "2b", 0.5, 0.0998, 0.7196], ["N", "2a", 0, 0.2108, 0.3944], ["N", "2b", 0.5, 0.4032, 0.0999]], "relaxed_in": "r²SCAN", "starting_structure": "a calculated one from the Open Quantum Materials Database"}, "ground_state": {"method": "r²SCAN", "program": "dft", "energy_above_hull_meV_per_atom": 64, "magnetic_order": "none"}, "notes_on_the_results": {"notes": ["Every transition is moved up by 0.74 eV, which makes the least direct gap 3.30 eV, as in HSE06. The band gap in HSE06 is 3.22 eV, and without phonons nothing is absorbed between the two.", "The transition across r²SCAN's least direct gap, at a point near k = (0.17, 0.2, 0), is weak: its Kane energy 2|p|²/m is 0.37 eV, as a mean over polarisations (0.36 along a, 0.28 along b and 0.48 along c). The first transition at that point whose mean Kane energy is 1 eV or more lies 2.24 eV higher.", "The polarisations' onsets lie close together: their spread, from where one reaches 1 per μm to where all do, is 0.02 eV.", "Up to 10 eV, the mean ε₂, smoothed by 0.1 eV, has peaks of 8.8 at 4.5 eV, 9.8 at 5.8 eV and 7.9 at 7.3 eV."]}, "run_times": {"this_property": ["HSE06 single point with band energies (10 atoms, 64 k-points, bands at 6 k-points): 27 s on 16 vCPUs (Intel Xeon).", "r²SCAN single point with independent-particle optics (10 atoms, 128 k-points, 90 bands, k·p interpolation between the k-points): 48 s on 4 vCPUs (Intel Xeon).", "r²SCAN single point with independent-particle optics (10 atoms, 128 k-points, 1 k-point for the optics, 36 empty bands): 25 s on 4 vCPUs (Intel Xeon).", "Together these used 12 vCPU-minutes."]}}